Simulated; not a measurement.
{"material": "A free film of monoclinic (P2₁/c) Hf0.5Zr0.5O2 with (-111) faces, 5 layers of cations thick, at its crystal's own lattice, with 4 × (H2O taken up) on each face of the cell", "series": ["A free film of monoclinic (P2₁/c) Hf0.5Zr0.5O2 with (-111) faces, 5 layers of cations thick, at its crystal's own lattice, with both faces ended alike. What changes is the ending.", "A free film of a compound in the phase monoclinic (P2₁/c) with (-111) faces, 5 layers of cations thick, at its crystal's own lattice, with 4 × (H2O taken up) on each face of the cell. What changes is the compound.", "A free film of monoclinic (P2₁/c) Hf0.5Zr0.5O2 with (-111) faces, 5 layers of cations thick, at its crystal's own lattice, with n × (H2O taken up) on each face of the cell. What changes is the number n.", "A free film of monoclinic (P2₁/c) Hf0.5Zr0.5O2 with (-111) faces, at its crystal's own lattice, with 4 × (H2O taken up) on each face of the cell. What changes is the thickness.", "A free film of Hf0.5Zr0.5O2 with faces that come from the fluorite cube's {111}, 5 layers of cations thick, at its crystal's own lattice, with 4 × (H2O taken up) on each face of the cell. What changes is the phase and its face."], "method": "Plane-wave PAW DFT in VASP 6.6.1, with static nuclei and a 600 eV cutoff, on a neutral periodic film of Zr10Hf10O48H16 with 14 Å of vacuum and a dipole correction. It was cut from the crystal's r²SCAN+rVV10 structure (indexed on a cell of 5.107, 5.209 and 5.268 Å at 90.0°, 99.2° and 90.0°), with a face of 6.726 × 7.295 Å at 63.6°. Hf and Zr fill alternate planes, which cross the film. Energies are on a 1×2 k-mesh that is shifted off Γ. Levels are on a 2×2 one with Γ, which can miss a band's edge, and so are HSE06's energies, as differences from r²SCAN+rVV10's. One-shot HSE06 is HSE06's energy and levels on r²SCAN+rVV10's orbitals, without self-consistency. There is no vibrational energy, substrate or electrode. The learned potential PET-MAD, with an electrostatic term of ours, relaxed 1460 arrangements of a face on 1 cut of the crystal, with the inside held, and then 48 whole films. It also relaxed 5 starts made from the forms that like films take at another thickness or strain, in a smaller cell or in a like compound, or from its own with Hf and Zr exchanged. With steps from PET-MAD, r²SCAN+rVV10 relaxed 7 structures, and this is the lowest that keeps the phase. The others ended +0.01, +0.01, +0.02, +0.03, +0.06 and +0.07 eV from it. No larger cell was searched, and no other phase unless this film or a like one fell into it. Every atom was free, with no symmetry. The other functionals' values are single points on that structure and on its crystal's. By our own marks, a film keeps its phase if at most a twentieth of its middle layers' bonds break, as few are new, and as vectors they lie within 0.42 Å of the crystal's on average. A bond that moves by over 1.2 Å counts as broken.", "known_errors": ["r²SCAN+rVV10's adsorption energies of water, with no vibrations, against 10 heats measured on oxides' powders: 39% off on average (our mark is 25%), and 10 are too large in size; the changes between them are 59% off (mark 50%), and 26 of 33 go the right way. This missed our marks.", "r²SCAN+rVV10's adsorption energies of water and ammonia, with no vibrations, against 6 from thermal desorption off single faces of TiO2 and MgO: 24% off on average (our mark is 25%), and 5 are too large in size; the changes between them are 40% off (mark 50%), and 6 of 6 go the right way. This met our marks.", "r²SCAN+rVV10's surface energies with water, against 7 measured on powders: 62% off on average (our mark is 25%), and 0 are too large in size; the changes between them are 92% off (mark 50%), and 13 of 17 go the right way. This missed our marks.", "The crystals' ionisation energies in HSE06, one-shot or self-consistent, against 9 from photoemission on oxides and GaN: 7% off on average (our mark is 10%), and 3 are too large in size; the changes between them are 71% off (mark 50%), and 24 of 27 go the right way. This missed our marks.", "A search with twice the effort, from another seed, found a lower form, by over 0.02 J/m², in 3 of 34 films with an ending or moved ions that keep their phase. The largest gain was 0.09 J/m², or 8% of their mean surface energy.", "The records give the forms so found, but a film with no such start may have missed as much.", "With hydrogen on the faces, the levels depend on which of several nearly tied arrangements is lowest. In 33 of our first 94 watered films with several forms, those within 0.1 eV of each other differed by over 0.5 eV in the vacuum's step, and by up to 1.9 eV, or 30% of an ionisation energy.", "In PBEsol, Quantum ESPRESSO's energies for each area differ from VASP's by 1.1% on average, in 82 of our bare films.", "On average over the 306 of our bare Hf0.5Zr0.5O2 films that had both, one-shot HSE06 differs from self-consistent HSE06 by 0.2% in the energy for each area, +0.05 eV (+0.6%) in the ionisation energy and +0.13 eV (+2.4%) in the gap."], "doubts": ["Some of these results are doubtful; see the notes after them."], "thickness_at_the_crystal's_density_nm": 1.57, "r²SCAN+rVV10_phase": "Of the 50 bonds that its middle has as cut, it has broken 0, and it has made 0 new. As vectors they lie 0.01 Å from the crystal's. The coordination there is 6.7. So it keeps its phase.", "energies": {"about": "The film's energy over that of its crystal and the gases, for the area of its two faces, so it's their mean. The cell takes up 8 H2O, as free molecules at 0 K.", "surface_energy_J_per_m2": {"r²SCAN+rVV10": -0.398, "r²SCAN": -0.424, "PBEsol": -0.513, "LDA": -0.832, "one-shot HSE06": -0.299}, "the_compound's_usual_phase": "monoclinic (P2₁/c)", "the_film's_energy_over_that_phase's_crystal_and_the_gases_meV_per_cation": {"r²SCAN+rVV10": -109.1, "r²SCAN": -116.4, "PBEsol": -140.9, "LDA": -228.4, "one-shot HSE06": -82.1}, "coverage": "9.10 × (H2O taken up) per nm²", "energy_of_the_change_from_the_bare_film_eV": {"for": "each (H2O taken up)", "r²SCAN+rVV10": -1.253, "r²SCAN": -1.112, "PBEsol": -1.125, "LDA": -1.492, "one-shot HSE06": -0.948, "methods_agree_on_the_sign": "yes"}}, "r²SCAN+rVV10_stress": {"about": "The film's stress beyond its crystal's, as the mean of its two faces. It's positive where a face would shrink, and x is along the cell's first axis.", "surface_stress_N_per_m": {"xx": 1.2, "yy": 1.71, "xy": -0.09}}, "levels_eV": {"the_top's_vacuum_over_the_bottom's": {"r²SCAN+rVV10": -0.03, "r²SCAN": -0.03, "PBEsol": -0.02, "LDA": -0.03}, "about_the_edges": "Against the vacuum beside each face. The film's own edges are its last filled and first empty levels, wherever in the film they lie. The crystal's edges are those of the bulk, placed by the mean potential at the middle layers' cations, so they leave out surface states and confinement.", "the_film's_own_edges": {"r²SCAN+rVV10": {"top": {"ionisation_energy": 5.59, "electron_affinity": 1.2}, "bottom": {"ionisation_energy": 5.62, "electron_affinity": 1.24}, "gap": 4.38}, "one-shot HSE06": {"top": {"ionisation_energy": 6.32, "electron_affinity": 0.75}, "bottom": {"ionisation_energy": 6.35, "electron_affinity": 0.79}, "gap": 5.56}}, "the_crystal's_edges": {"r²SCAN+rVV10": {"top": {"ionisation_energy": 5.55, "electron_affinity": 1.28}, "bottom": {"ionisation_energy": 5.58, "electron_affinity": 1.31}, "gap": 4.27}, "one-shot HSE06": {"top": {"ionisation_energy": 6.28, "electron_affinity": 0.83}, "bottom": {"ionisation_energy": 6.31, "electron_affinity": 0.86}, "gap": 5.44}}, "change_in_the_crystal's_ionisation_energy_from_the_bare_film_as_the_faces'_mean": {"r²SCAN+rVV10": -1.65, "one-shot HSE06": -1.65, "methods_agree_on_the_sign": "yes"}}, "r²SCAN+rVV10_structure": {"about": "Coordinations are Hoppe's effective ones, with their weighted bond lengths. An anion's charge is Bader's, with its hydrogens'. A face's anions are those down to 1.2 Å under its outer layer of cations.", "space_group_within_0.05_A": "P1", "its_cut_leaves_two_like_faces": true, "the_crystal": {"coordination": 6.7, "bond_A": 2.134, "bader_charge_e": 2.67, "anions": ["4 O on 3 cations at 2.09 Å, -1.31 e", "4 O on 4 cations at 2.20 Å, -1.36 e"]}, "layers_of_cations_from_the_top": {"coordination": [6.7, 6.8, 6.7, 6.8, 6.7], "bond_A": [2.143, 2.134, 2.134, 2.134, 2.143], "bader_charge_e": [2.67, 2.67, 2.67, 2.67, 2.67]}, "spacings_between_them_A": [3.141, 3.149, 3.149, 3.14], "their_changes_from_the_crystal's_percent": [-0.2, 0.1, 0.1, -0.2], "each_face's_anions_and_any_foreign_ones_inside": {"top": ["4 O on 3 cations at 2.13 Å, -1.32 e", "2 O on 4 cations at 2.18 Å, -1.35 e", "1 OH on 1 cation at 2.14 Å, -0.69 e", "1 OH on 2 cations at 2.17 Å, -0.69 e", "1 OH2 on 0 cations, -0.01 e", "2 OH2 on 1 cation at 2.33 Å, +0.01 e"], "bottom": ["4 O on 3 cations at 2.13 Å, -1.32 e", "2 O on 4 cations at 2.18 Å, -1.35 e", "1 OH on 1 cation at 2.17 Å, -0.70 e", "1 OH on 2 cations at 2.18 Å, -0.69 e", "1 OH2 on 0 cations, -0.01 e", "2 OH2 on 1 cation at 2.33 Å, +0.01 e"]}, "cell_A": [[6.726, 0.0, 0.0], [3.239, 6.537, 0.0], [0.0, 0.0, 35.0]], "fractional_positions": {"H": "0.6662 0.4954 0.7996; 0.4900 0.3024 0.7681; 0.5305 0.6048 0.7623; 0.2770 0.2960 0.7506; 0.4575 0.9019 0.7492; 0.1817 0.7913 0.7463; 0.9257 0.9106 0.7425; 0.7673 0.3033 0.7383; 0.9434 0.5864 0.2624; 0.7922 0.9907 0.2581; 0.5351 0.1038 0.2548; 0.2694 0.9832 0.2501; 0.4408 0.5903 0.2497; 0.1859 0.2842 0.2375; 0.2276 0.5849 0.2320; 0.0498 0.3947 0.2004", "O": "0.6047 0.4697 0.7767; 0.4361 0.2136 0.7549; 0.0435 0.7716 0.7453; 0.4135 0.8046 0.7381; 0.7999 0.2043 0.7177; 0.1438 0.3543 0.7028; 0.6964 0.8851 0.6955; 0.3932 0.5263 0.6895; 0.1165 0.8993 0.6732; 0.7895 0.5446 0.6612; 0.3513 0.0742 0.6546; 0.7019 0.2030 0.6449; 0.0922 0.5962 0.6262; 0.4523 0.7215 0.6154; 0.0066 0.2470 0.6086; 0.6941 0.8929 0.5964; 0.4156 0.2671 0.5829; 0.0952 0.9164 0.5715; 0.6566 0.4405 0.5658; 0.0104 0.5638 0.5548; 0.4000 0.9571 0.5355; 0.7559 0.0879 0.5254; 0.3115 0.6131 0.5191; 0.9993 0.2582 0.5070; 0.7217 0.6320 0.4929; 0.4006 0.2822 0.4815; 0.9625 0.8053 0.4758; 0.3149 0.9304 0.4648; 0.7045 0.3240 0.4457; 0.0619 0.4528 0.4353; 0.6169 0.9791 0.4290; 0.3052 0.6235 0.4170; 0.0266 0.9975 0.4034; 0.7060 0.6484 0.3920; 0.2662 0.1715 0.3857; 0.6217 0.2933 0.3743; 0.0135 0.6849 0.3555; 0.3672 0.8182 0.3463; 0.9230 0.3497 0.3393; 0.6037 0.9911 0.3273; 0.3272 0.3633 0.3106; 0.0163 0.0089 0.3053; 0.5737 0.5373 0.2982; 0.9118 0.6844 0.2831; 0.3072 0.0838 0.2617; 0.6709 0.1281 0.2562; 0.2825 0.6739 0.2449; 0.1099 0.4201 0.2235", "Hf": "0.5062 0.2116 0.6895; 0.4714 0.7641 0.6777; 0.8103 0.5827 0.6002; 0.7687 0.1330 0.5879; 0.1154 0.9477 0.5102; 0.0752 0.4976 0.4979; 0.4215 0.3131 0.4200; 0.3797 0.8645 0.4082; 0.7188 0.6814 0.3312; 0.6883 0.2307 0.3176", "Zr": "0.0259 0.6627 0.6834; 0.9972 0.2108 0.6695; 0.3365 0.0291 0.5923; 0.2938 0.5801 0.5807; 0.6408 0.3960 0.5026; 0.6003 0.9452 0.4905; 0.9475 0.7608 0.4126; 0.9057 0.3103 0.4005; 0.2450 0.1282 0.3226; 0.2103 0.6805 0.3111"}}, "notes_on_the_results": {"doubts": ["Some of its molecules are on no cation, and can turn at little cost, so its levels and the vacuum's step are those of just one of many nearly tied arrangements."]}, "run_times": ["a crystal's r²SCAN+rVV10 relaxation in VASP, with steps from PET-MAD (12 atoms): 255 s on 16 vCPUs (AMD EPYC).", "a search of the faces with the learned potential PET-MAD, 5 runs (60 to 84 atoms): 226 to 1,277 s each on 16 vCPUs (AMD EPYC, Intel Xeon).", "a film's r²SCAN+rVV10 relaxation in VASP, with steps from PET-MAD, 8 runs (60 to 84 atoms): 659 to 2,318 s each on 16 vCPUs (AMD EPYC, Intel Xeon).", "relaxations with the learned potential PET-MAD, 3 runs (60 to 84 atoms): 37 to 76 s each on 8 vCPUs (AMD EPYC, Intel Xeon).", "a film's single points in VASP, in r²SCAN+rVV10, r²SCAN, PBEsol and the LDA, with Bader's charges by critic2, 2 runs (60 to 84 atoms): 1,228 to 1,621 s each on 16 vCPUs (AMD EPYC, Intel Xeon).", "a film's one-shot HSE06 single point in VASP, after one in r²SCAN+rVV10 (84 atoms): 1,091 s on 32 vCPUs (Intel Xeon).", "a crystal's single points in VASP, in r²SCAN+rVV10, r²SCAN, PBEsol and the LDA, with Bader's charges by critic2 (12 atoms): 233 s on 8 vCPUs (AMD EPYC).", "a crystal's one-shot HSE06 single point in VASP, after one in r²SCAN+rVV10, 2 runs (12 atoms): 210 to 269 s each on 8 vCPUs (AMD EPYC).", "a crystal's single points in VASP, in r²SCAN+rVV10, r²SCAN, PBEsol and the LDA, with Bader's charges by critic2 (12 atoms): 322 s on 16 vCPUs (AMD EPYC).", "a film's one-shot HSE06 single point in VASP, after one in r²SCAN+rVV10 (60 atoms): 1,235 s on 16 vCPUs (Intel Xeon).", "a molecule's r²SCAN+rVV10 relaxation in VASP, and its single points in the other functionals (3 atoms): 457 s on 16 vCPUs (AMD EPYC)."]}